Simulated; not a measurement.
{"formula": "ScIrGa5", "space_group": "P4/mmm", "property": "Mössbauer parameters", "of": {"nucleus": "193Ir"}, "method": {"name": "r²SCAN", "program": "dft", "known_error": "These runs use's own PAW data, which differ from the ground state's."}, "notes": ["Spin–orbit coupling is left out, which can move the gradients at and beside Ir. In our tests it moved some heavy elements' by next to nothing, and Bi's in Bi₂Se₃ by over half."], "structure": {"cell": {"a": 4.238, "c": 6.623}, "sites": [["Sc", "1a", 0, 0, 0], ["Ir", "1b", 0, 0, 0.5], ["Ga", "1c", 0.5, 0.5, 0], ["Ga", "4i", 0, 0.5, 0.294]], "relaxed_in": "r²SCAN", "starting_structure": "a calculated one from the Open Quantum Materials Database"}, "values": {"sites": {"Ir": {"isomer_shift_mm_per_s": -0.03, "quadrupole_splitting_mm_per_s": 0.95, "Vzz_1e21_V_per_m2": 6.17, "asymmetry": 0, "Vzz_axis": "along c"}}}, "ground_state": {"method": "r²SCAN", "program": "dft", "energy_above_hull_meV_per_atom": 0, "magnetic_order": "none"}, "notes_on_the_results": {"notes": ["The parameters are for atoms at rest. Velocities are for the γ ray of 73 keV. The splitting has the sign of eQVzz, for the ground level's tabulated quadrupole moment Q of +751 mb (Stone, IAEA, INDC(NDS)-0833, 2021).", "By Löwdin's projections in the DFT code, Ir's d orbitals hold 8.14 electrons, and dxy + dx²−y² − (dxz + dyz)/2 − dz² is −0.01, with z along the axis of Vzz. These counts move charge from anions to cations, so they compare only between sites with like neighbours, and to about 0.03 electron. A positive imbalance makes Vzz more positive, but uneven p orbitals, which aren't counted, often outweigh it.", "The isomer shift is against Ir metal, from the density at the nucleus by a straight line that is fitted to the measured shifts of 7 sites. So few sites make the known error itself unsure, and five of them are complex ions, which we calculated in salts of our own choice."]}, "run_times": {"this_property": ["r²SCAN single point with electric field gradients (7 atoms, 3,388 k-points): 23 s on 4 vCPUs (Intel Xeon).", "r²SCAN single point with electric field gradients on a coarser k-mesh as a check (7 atoms, 1,536 k-points): 16 s on 4 vCPUs (Intel Xeon).", "r²SCAN single point (7 atoms, 720 k-points): 19 s on 4 vCPUs (AMD EPYC).", "Together these used 3.9 vCPU-minutes."]}}